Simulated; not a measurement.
{"formula": "PrB2C2", "space_group": "P4/mbm", "property": "Seebeck coefficient against doping and temperature", "of": {"carriers": "holes"}, "method": {"name": "Boltzmann equation at a constant relaxation time, on HSE06's bands without spin–orbit coupling, as our own script fitted them to its levels and r²SCAN's", "program": "Our DFT code and BoltzTraP2 26.3.1", "known_error": "In our tests on five undoped semimetals at 300 K, it had the wrong sign in two, and missed the measured coefficients by 8 to 79 μV/K, while it gave another, Fe₂VAl, a false gap of about 1 eV. In later tests with our DFT code on ScAs and WSi₂, whose bands overlap by over 1 eV, it had the right signs, and missed their small coefficients by up to 7 μV/K. Our only test on a doped crystal whose bands overlap by over 0.1 eV in r²SCAN was Cu₃SbSe₄, which is really a semiconductor, and there it missed measured coefficients by up to 370 μV/K. Those tests were with spin–orbit coupling."}, "notes": ["Each mass is that of one parabolic band with as many holes and the same conductivity or Seebeck coefficient. Those are of the holes alone, and count the undoped crystal's own among them. The Seebeck mass is null where no such band was found.", "The values without an axis are for grains of all orientations side by side.", "While one sign of carrier conducts, the coefficient depends on how the relaxation time changes with energy, and not on its length. The second set of values has scattering in proportion to the density of states, which in doped crystals missed measurements by more, nearly always falling short, and sometimes had the wrong sign. Among undoped semimetals it had the measured sign in CoSi, NbP, NbAs, TaAs and ScAs, but on r²SCAN's bands not in Fe₂VAl.", "Doping only moves the Fermi level in the static crystal's bands, which is crude at 10²¹ per cm³. Phonon drag and polarons are left out, and whether the crystal can be so doped or so heated isn't calculated.", "The remaining notes are on the crystal's structure and ground state.", "Pr is calculated as trivalent, with its 4f electrons held in the core, so their moment and levels are left out. Its PAW file is pslibrary's, regenerated with an added f projector that was set by agreement with VASP."], "caution": "Some of these results are doubtful; see the notes after them.", "structure": {"cell": {"a": 5.39, "c": 3.897}, "sites": [["Pr", "2a", 0, 0, 0], ["B", "4h", 0.138, 0.638, 0.5], ["C", "4h", 0.3393, 0.8393, 0.5]], "relaxed_in": "r²SCAN", "starting_structure": "a measured one from the Crystallography Open Database"}, "values": {"seebeck_coefficient_microvolt_per_K": null}, "ground_state": {"method": "r²SCAN", "program": "our DFT code", "energy_above_hull_meV_per_atom": 0, "magnetic_order_without_4f_moments": "none"}, "notes_on_the_results": {"notes": ["The interpolation misses further points by about 24 meV and puts a band edge 66 meV beyond every calculated level, which is more than our check allows. So the figures are only a guide, and aren't counted as this crystal's values.", "The bands are r²SCAN's, corrected by a fit to HSE06's own levels at 64 k-points. Near the edges the fit misses a point that is left out of it by about 2 meV, on average.", "The bands have an overlap of 2.08 eV, against an overlap of 1.84 eV in r²SCAN. A narrow gap or an overlap can change much with the method, and these results with it. The 4f electrons of Pr are held in the core. That leaves out their moments, which would scatter the carriers, and their levels, which may lie in the gap and trap them.", "Within 0.3 eV of their top, the valence bands have maxima at a point near k = (0.5, 0.5, 0.25) (2 valleys) and at a point near k = (0.5, 0.01, 0.12) (4 valleys, 0.09 eV lower). Here k is in the reciprocal axes of the conventional cell. Valleys with a barrier of under 15 meV between them count as one.", "These bands leave out spin–orbit coupling, which our DFT code can't give with the PAW files that we made to hold 4f in the core. It would change the coefficient wherever it splits or moves a band's edge. In VASP's r²SCAN, the bands have an overlap of 1.84 eV with it, and an overlap of 1.82 eV without.", "BoltzTraP2 interpolated the bands from 769 k-points that symmetry leaves distinct, and misses further points in and around the overlap by about 24 meV.", "If the real crystal has a gap, even HSE06 may leave it too narrow or closed, since the structure was relaxed without one, which can move the bonds that set it.", "The undoped crystal's own electrons and holes change the coefficient by 10 μV/K or more up to 10²¹ per cm³ at 300 K, up to 10²¹ at 600 K and up to 10²¹ at 900 K, and the second set's often at heavier doping and lower temperature too. Those values, of which some even have their sign reversed, hang on the overlap, and on giving electrons and holes the same relaxation time.", "The undoped values hang on the overlap, and the coefficient above all on the assumption that electrons and holes have the same relaxation time. At 300, 600 and 900 K the two sets disagree even in its sign, so the bands alone don't settle it.", "No doping that was calculated gives the coefficient the carriers' own sign, so they have no power factor."]}, "run_times": {"this_property": ["Our DFT code, r²SCAN single point with band energies, 4 runs (10 atoms, 448 k-points): from 7 s (bands at 16 k-points) to 11 s (bands at 69 k-points) on 4 vCPUs (Intel Xeon), summing to 36 s.", "Our DFT code, r²SCAN single point with band energies, 3 runs (10 atoms, 448 k-points): from 5 s (bands at 261 k-points) to 8 s (bands at 228 k-points) on 16 vCPUs (Intel Xeon), summing to 20 s.", "Gaussian-process model of a hybrid's correction to the bands, 3 runs: 1 s each on 4 vCPUs (Intel Xeon), summing to 3 s.", "Our DFT code, HSE06 single point with band energies, 2 runs (10 atoms, 64 k-points, light settings): 98 s (bands at 20 k-points) and 2.2 min (bands at 28 k-points) on 16 vCPUs (Intel Xeon).", "BoltzTraP2, band interpolation and Boltzmann transport (10 atoms, 9 bands, 769 irreducible k-points): 23 s on 4 vCPUs (Intel Xeon).", "BoltzTraP2, band interpolation and search for valleys (10 atoms, 9 bands, 769 irreducible k-points): 20 s on 4 vCPUs (Intel Xeon).", "Together these used 73 vCPU-minutes."]}}